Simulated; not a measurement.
{"formula": "Ca5Nb4O15", "space_group": "P-3m1", "property": "vacancy", "of": {"defect": "O vacancy", "charge": 0}, "method": {"name": "r²SCAN supercell, relaxed in a fixed cell", "program": "dft", "known_error": "In 25 pure metals the vacancy's energy was 0.3 eV from the measured one on average and up to 1.1 eV off, and O's in twelve oxides 0.8 eV and up to 1.9; no alloy or metallic compound was checked, and of magnetic compounds only two oxides, whose O vacancies were 0.3 and 0.9 eV too high."}, "notes": ["Only the neutral defect was calculated, though in a crystal with a gap a charged one may cost less.", "An element's sites are numbered in the order in which the structure lists them.", "The remaining notes are on the crystal's structure and ground state.", "In a wide-gap oxide of Ti, V, Nb, Ta, Mo or W, the gap in r²SCAN is typically 0 to 15% below the measured edge of absorption, by our tests."], "structure": {"cell": {"a": 5.576, "c": 11.302}, "sites": [["Ca", "1a", 0, 0, 0], ["Ca", "2d", "1/3", "2/3", 0.2349], ["Ca", "2d", "1/3", "2/3", 0.549], ["Nb", "2c", 0, 0, 0.3218], ["Nb", "2d", "1/3", "2/3", 0.894], ["O", "3e", 0.5, 0, 0], ["O", "6i", 0.1629, 0.8371, 0.8048], ["O", "6i", 0.1727, 0.8273, 0.3948]], "relaxed_in": "r²SCAN", "starting_structure": "a guess, made by putting other elements into another crystal's structure, and relaxing or resizing it with learned potentials"}, "values": {"formation_energy_with_its_atom_put_in_its_element_eV": null, "element_as": null, "change_of_net_moment_muB": null}, "ground_state": {"method": "r²SCAN", "program": "dft", "energy_above_hull_meV_per_atom": 94, "magnetic_order": "none"}, "notes_on_the_results": {"notes": ["Its energy isn't settled. Of the 49 atoms over 5.0 Å away, it moves 14 by more than the 0.5 Å that is allowed. The largest such move is O's 0.70 Å, so the supercell may be too small for it, or the crystal unstable. The crystal itself has a lower form, into which the defect lets it relax. With the atom put back, the supercell of 96 atoms relaxes to 58 meV per atom under the crystal, or 5.61 eV in all. There O has moved furthest, by 0.70 Å, and to within 0.1 Å the space group is P1. In a supercell of 96 atoms that repeats every 11.2 Å, the calculation gave 5.85 eV for the vacancy on O3, against O₂ molecules. The vacancy is set against the supercell relaxed without it, which lies 5.61 eV under the undistorted crystal. A lone vacancy's energy in this crystal may be very different, so nothing here counts as a value. A learned potential (PET-OMat) finds the crystal itself ready to distort, as DFT does, so DFT started from the undistorted crystal. Other minima weren't looked for, and one may be lower."]}, "run_times": {"this_property": ["The learned potential PET-OMat, relaxations of a supercell with a vacancy (95 atoms, 3 defect positions): 2.7 min on 16 vCPUs (Intel Xeon).", "r²SCAN relaxation in a fixed cell, 6 runs (9 k-points): from 65 s (95 atoms, 14 steps) to 3.2 min (95 atoms, spin-polarised, 10 steps) on 16 vCPUs (Intel Xeon), summing to 11 min.", "r²SCAN single point, 10 runs: from 39 s to 2.4 min (both of those: 95 atoms, 9 k-points, spin-polarised) on 16 vCPUs, summing to 12 min.", "r²SCAN single point, 2 runs (24 atoms): 11 s (36 k-points) and 17 s (72 k-points) on 4 vCPUs (Intel Xeon).", "Together these used 6.9 vCPU-hours.", "Its runs, timed or not, include those on the perfect crystal, but not any shared ones behind its element's energy."]}}